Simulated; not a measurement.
{"formula": "MgVSiO5", "space_group": "P1", "property": "magnetic ordering temperature, exchange couplings and magnons", "method": {"name": "r²SCAN+U (U = 1 eV on V) fit to collinear orders' energies, with a classical Monte Carlo", "program": "The DFT code and UppASD 6.0.2", "known_error": "On oxides and fluorides with a U it was mostly too low, and came within a quarter of the measured ordering temperature for 7 of 9 in our first test but only 1 of 11 in a second, where it gave 0.1 to 2 times the measured one, and it was far too high for a ferromagnetic iodide."}, "notes": ["These values belong to the calculated collinear order, which may well not be the real one, and another order would have others.", "The couplings are from the energies of collinear orders, with the relaxed crystal held. 27 runs were made, in cells of up to 32 atoms. The k-meshes have 32 to 60 points.", "The magnons are from linear spin-wave theory without anisotropy.", "The Curie–Weiss temperature is much rougher than an ordering temperature, and can have the wrong sign where couplings compete.", "A coupling's neighbours are the number of such pairs that an atom of its first site has, on average.", "With the same couplings, quantum spins S would have mean-field and Curie–Weiss temperatures (S + 1)/S times as large as these classical ones.", "With a U the couplings and magnons may still be too strong. Classical spins order too low, which can hide that in the temperature.", "An element's sites are numbered as they come in the structure.", "The remaining notes are on the crystal's structure and ground state.", "r²SCAN+U can choose the wrong magnetic order, or give one to a crystal that really has none.", "A U can give moments to a compound with one d electron that really has none, as it does the metal SrVO₃, and VO₂, whose ions really pair."], "caution": "Some of these results are doubtful; see the notes after them.", "structure": {"cell": {"a": 5.083, "b": 5.325, "c": 6.952, "alpha": 104.85, "beta": 101.59, "gamma": 107.94}, "sites": [["Mg", "1a", 0, 0, 0], ["Mg", "1a", 0.2895, 0.6078, 0.4971], ["V", "1a", 0.6307, 0.287, 0.2165], ["V", "1a", 0.6653, 0.2714, 0.7106], ["Si", "1a", 0.3446, 0.6012, 0.934], ["Si", "1a", 0.9569, 0.9516, 0.4463], ["O", "1a", 0.0712, 0.4888, 0.7217], ["O", "1a", 0.2538, 0.0436, 0.6333], ["O", "1a", 0.3334, 0.3871, 0.0665], ["O", "1a", 0.3471, 0.8992, 0.0738], ["O", "1a", 0.5449, 0.3568, 0.443], ["O", "1a", 0.63, 0.6429, 0.8505], ["O", "1a", 0.6799, 0.9262, 0.5355], ["O", "1a", 0.7517, 0.2213, 0.9415], ["O", "1a", 0.9424, 0.6478, 0.3051], ["O", "1a", 0.9531, 0.1491, 0.2986]], "relaxed_in": "r²SCAN+U (U = 1 eV on V)", "starting_structure": "a calculated one from the Materials Project"}, "values": {"neel_temperature_K": 9.6, "mean_field_temperature_K": 14, "curie_weiss_temperature_K": 9.2, "model_keeps_the_order": true, "magnon_bandwidth_meV": 12, "fastest_magnon_speed_km_per_s": 0.97, "slowest_magnon_speed_km_per_s": 0.56, "mean_spins_with_what_they_induce_μB": {"V1": 1.0, "V2": 1.0}, "chief_couplings": [{"pair": "V1–V2", "distance_Å": 3.43, "neighbours": 1, "spins": "parallel", "J_meV": 1.03}, {"pair": "V1–V2", "distance_Å": 3.54, "neighbours": 1, "spins": "parallel", "J_meV": 0.84}, {"pair": "V1–V2", "distance_Å": 5.4, "neighbours": 1, "spins": "parallel", "J_meV": 0.27}, {"pair": "V1–V2", "distance_Å": 5.72, "neighbours": 1, "spins": "parallel", "J_meV": 0.1}, {"pair": "V1–V2", "distance_Å": 5.72, "neighbours": 1, "spins": "opposed", "J_meV": -0.09}, {"pair": "V1–V2", "distance_Å": 5.72, "neighbours": 1, "spins": "opposed", "J_meV": 0.05}, {"pair": "V1–V1", "distance_Å": 5.08, "neighbours": 2, "spins": "parallel", "J_meV": 0.37}, {"pair": "V1–V1", "distance_Å": 5.32, "neighbours": 2, "spins": "opposed", "J_meV": -0.66}, {"pair": "V1–V1", "distance_Å": 6.95, "neighbours": 2, "spins": "parallel", "J_meV": 0.09}, {"pair": "V2–V2", "distance_Å": 5.08, "neighbours": 2, "spins": "parallel", "J_meV": 0.23}, {"pair": "V2–V2", "distance_Å": 5.32, "neighbours": 2, "spins": "opposed", "J_meV": 0.15}]}, "ground_state": {"method": "r²SCAN+U", "program": "dft", "energy_above_hull_meV_per_atom": 46, "magnetic_order": "antiferromagnetic", "kind_of_order_is_decided_in_this_method": false}, "notes_on_the_results": {"notes": ["They are fitted to E = −Σ J e·e over pairs of unit vectors, so a positive J favours parallel spins. There are 16 couplings, out to 7.0 Å, which take in those of longer bonds. Of the couplings, 5 are too small to tell from none, and taken as none. The fit has no separate term for 2 bonds within that reach, the shortest at 6.52 Å, so their couplings are either missing or taken in by others. The fit misses the energies by 0.04 meV per spin, where those energies span 3.0 meV per spin. With only 7 of the couplings it misses by 0.10, so the others may be standing in for something else, and the results are rough.", "All of one atom's couplings add up to: V1 +4.52, V2 +2.42 meV. In such a sum each counts as positive where it favours this order. In the model, parallel spins lie 0.54 meV per spin above this order, with the structure held.", "In the model this order is stable against every small turn, so no spiral, canting or other order lies lower.", "The remaining notes are on the crystal's structure and ground state.", "Learned potentials relaxed some other structures of this formula and put them higher, and DFT didn't calculate them, so one may still be lower.", "The magnetic order is undecided, since the lowest states are too close to rank with confidence.", "The gap depends on the order: in r²SCAN+U and on the same k-points, another state, with a net moment of 1.0 μB per formula unit, has a gap that is 0.08 eV narrower."]}, "run_times": {"this_property": ["r²SCAN+U single point, 27 runs (spin-polarised): from 10 s (16 atoms, 60 k-points) to 27 s (32 atoms, 36 k-points) on 16 vCPUs (AMD EPYC), summing to 7.8 min.", "UppASD, classical Heisenberg Monte Carlo temperature scan with the model's ground state and spin waves (4 spins and 22 couplings per cell, supercells of some thousands of spins): 35 s on 16 vCPUs (AMD EPYC).", "Together these used 2.2 vCPU-hours."]}}